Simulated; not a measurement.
{"property": "capture of carriers at a defect's level", "host": "zinc-blende GaAs", "formula": "GaAs", "space_group": "F-43m", "defect": "S on a site of As next to Sn on a site of Ga", "symbol": "S_As–Sn_Ga", "level": "(+2/+1)", "series": ["Capture at the levels of S_As–Sn_Ga in zinc-blende GaAs", "Capture at the (+2/+1) level of S_As in zinc-blende GaAs, alone and with a neighbouring defect", "Capture at the (+2/+1) level of Sn_Ga in zinc-blende GaAs, alone and with a neighbouring defect"], "method": "Every value is calculated by DFT, and not measured, in our plane-wave PAW DFT code. Each is under its method's name: the screened hybrid HSE06; DD-r²SCAN, which is r²SCAN with a share of 1/ε∞ = 0.086 of unscreened exact exchange; the middle-range hybrid HISS; or plain r²SCAN, whose gap is too narrow. The cell has 216 sites, on r²SCAN's lattice, with one mean-value k-point and smooth cutoffs centred on 300 eV (HSE06 and HISS) and 360 eV (DD-r²SCAN and r²SCAN). The defect's runs and the band edges take large frozen cores for As. Each charge's start came from a search of many sites, shapes and spins in r²SCAN and HSE06, on an earlier build. HSE06 relaxed those starts. To find two states that a downhill path joins, one charge's structure is then given the other charge and relaxed. Each method relaxed both states at those spins, and followed each along the line through the minima, with closed shells kept unpolarised. Lower electronic states were searched for at both minima's structures, and not at the other points. The points take a looser SCF tolerance than the default, which moved a test's energy by under 0.2 meV. Where the carrier leaves its orbital on the defect, the difference of the two curves is extended as a straight line. Levels have Kumagai and Oba's correction (Phys. Rev. B 89, 195205), and count from that method's own band edges. The ions beyond the cell are added, as a second vibration that a point charge displaces, to the relaxation energies, Huang–Rhys factors, light, barriers and cross-sections. Cross-sections follow Alkauskas, Yan and Van de Walle (Phys. Rev. B 90, 075202), on each method's anharmonic curves. All take HSE06's electron–phonon coupling with the bands within 26 meV of the edge, uncorrected for the cell's charge, and a point charge's Sommerfeld factor at HSE06's harmonic mean mass. That analysis is by our own code. There is no spin–orbit coupling, dispersion term, vibrational entropy or narrowing of the gap by vibrations.", "lab_check": {"result": "This kind missed most of the marks that were set before it was compared with measurements. Only its levels passed. The figures are HSE06's, mostly for Si, Ge and GaN, and no gate oxide or silicon nitride was checked.", "levels": "Passed in HSE06 and DD-r²SCAN, and missed in the other two. 55 of 57 were found, and missed by 0.13 eV on average (10% of the gap), and by up to 0.67. DD-r²SCAN's missed by 0.13, HISS's by 0.18 and r²SCAN's by 0.28. Differences within a host missed by 0.14 eV, which is 90% of their mean size, though those over 0.2 eV had the right sign in 93% of pairs. The only three in oxides (Ga₂O₃ and ZnO) were all about 0.4 eV too shallow (34 to 71% of their depth). HSE06's gaps of GaN and AlN are 8% too narrow, and the other hybrids' 5 to 16% too wide. Oxides' gaps may be further off.", "relaxation_energies": "Missed. 20 were too large by 0.17 eV on average (53% of the measured mean), as an offset and not a factor, and the other hybrids' were larger still. In GaN about 0.07 eV of that comes from how the measured ones are defined. Changes within a host were good to 28%, and those over 0.1 eV had the right sign in 96% of pairs. Ten phonon energies were 37% too low, largely as they leave out the ions beyond the cell.", "light": "Missed. All 16 energies were too low, by 0.45 eV on average (17%; DD-r²SCAN's missed by 12% and HISS's by 11%) and by up to 1.3 in ZnO, though changes over 0.2 eV within a host all had the right sign. Ten widths in GaN were within 11% on average, but their order was unreliable.", "cross_sections": "Missed badly. 30 of 44 got a value. The 16 that release under three times their relaxation energy were off by a median factor of 10, and by up to 10⁵. The other 14 were off by a median factor of about 6,000, and by up to 10¹⁰ or more, nearly all too low, as were all 7 at attractive centres.", "barriers": "Missed. The cross-sections' own had a value for only 11, which missed by 0.02 eV on average, or as much as their size. Of the 16 classical barriers on the curves, 8 were under 0.1 eV, and the rest were 0.12 to 2.3 eV. So a high barrier or a small cross-section here doesn't show that the real capture is slow."}, "known_error": "A random sample, of 69 levels of 25 defects, was repeated in HSE06 in a cell about twice as large, at one k-point. In gaps over 2 eV the levels moved by 0.3% of the gap on average, the relaxation energies by 1.5% of their mean and the barriers by 5% of theirs. In narrower gaps those were 1.3%, 7% and 27%, the last mostly in a few cases. Cross-sections typically moved under twofold, but at worst by over 10⁵ (in Ge). By the later, fuller set of those repeats, about one in nine distances between the minima, and one in seven Huang–Rhys factors, moved by 10% or more. Searching 26 crossings in all coordinates changed their barriers by about 20% of their mean, and lowered 5 by over 0.1 eV. In a small cell, VASP's HSE06 repeated 172 sums of the two relaxation energies to 0.3% of their mean in the wider gaps, and to 0.5% in the narrower. In one more it ended in another electronic state, and was 55% higher. A barrier that rests on an extended curve is rough. Searching 61 defects again, with three times the random moves, found a lower state at 7 of their 183 stable charges (4%).", "definitions": "Q is the mass-weighted distance along the straight line from the higher charge's minimum (x = 0) to the lower's (x = 1). A charge's relaxation energy is its energy at the other's structure above its own minimum. Its phonon energy is from the cell's curvature along Q about that minimum, and its Huang–Rhys factor counts the phonons in its relaxation. A barrier on the curves is the least classical energy at which the two states meet, with the carrier at its band's edge. Tunnelling or a crossing off the line can make a real activation energy far lower, and a repulsive centre's field adds to it. Marcus's is (released − λ)²/4λ, for the mean relaxation energy λ, where the two are within twofold. A capture is inverted if it releases more than the final charge's relaxation energy. Light's energies are vertical ones, between the level and that band's edge. They're given where they lie in the gap and both charges keep the carrier on the defect, and don't show that it glows. A width is at half height, for a Gaussian. It takes one vibration along the line for all those in the cell, and so is narrower than they would give wherever soft and stiff ones both take part. A cross-section is for direct capture by many phonons alone, into one final structure, and is the coefficient over √(3kT/m), with the density-of-states mass. It leaves out capture through excited or hydrogen-like states, other vibrations, Auger capture and light, so a real one can be far larger. The carrier is taken to be in its band, though many oxides trap holes by themselves. A host's atom between the sites, with an empty site beside it, has sometimes just swung aside by about 1 Å, with its bonds whole. A small v is a vacancy.", "notes_with_values_in_HSE06_unless_they_name_another_method": ["Some of these results are doubtful; see the notes after them."], "band_gap_eV": {"HSE06": 1.35, "DD-r²SCAN": 1.35, "HISS": 1.72, "r²SCAN": 0.96}, "level_above_valence_band_eV": {"HSE06": 0.9, "DD-r²SCAN": 0.85, "HISS": 1.08, "r²SCAN": 0.64}, "distance_between_the_minima_u½Å": {"HSE06": 3.48, "DD-r²SCAN": 3.49, "HISS": 3.45, "r²SCAN": 3.47}, "longest_move_of_an_atom_Å": {"HSE06": 0.36, "DD-r²SCAN": 0.37, "HISS": 0.37, "r²SCAN": 0.36}, "part_of_each_relaxation_energy_from_ions_beyond_the_cell_eV": 0.01, "states": [{"charge": 2, "net_spin_μB": 0, "structure_in_HSE06": "One Sn lies on a 4-fold site of Ga, with 1 S at 2.57 Å and 3 As at 2.58 to 2.59 Å. One S lies on a 4-fold site of As, with 3 Ga at 2.51 to 2.52 Å and 1 Sn at 2.57 Å. Those two atoms are 2.57 Å apart.", "relaxation_energy_eV": {"HSE06": 0.47, "DD-r²SCAN": 0.47, "HISS": 0.54, "r²SCAN": 0.43}, "phonon_energy_meV": {"HSE06": 19, "DD-r²SCAN": 19, "HISS": 21, "r²SCAN": 18}, "Huang_Rhys_factor": {"HSE06": 24.0, "DD-r²SCAN": 25.0, "HISS": 26.0, "r²SCAN": 23.0}}, {"charge": 1, "net_spin_μB": 1, "structure_in_HSE06": "One Sn lies on a 4-fold site of Ga, with 3 As at 2.62 to 2.63 Å and 1 S at 2.84 Å. One S lies 0.44 Å from a 4-fold site of As, with 3 Ga at 2.41 Å and 1 Sn at 2.84 Å. Those two atoms are 2.84 Å apart.", "relaxation_is_a_rough_one_from_an_extended_curve_in": "HSE06, DD-r²SCAN, HISS and r²SCAN", "relaxation_energy_eV": {"HSE06": 0.37, "DD-r²SCAN": 0.39, "HISS": 0.46, "r²SCAN": 0.33}, "phonon_energy_meV": {"HSE06": 16, "DD-r²SCAN": 16, "HISS": 18, "r²SCAN": 16}, "Huang_Rhys_factor": {"HSE06": 23.0, "DD-r²SCAN": 23.0, "HISS": 25.0, "r²SCAN": 20.0}}], "electron_capture": {"reaction": "S_As–Sn_Ga(+2) + e⁻ → S_As–Sn_Ga(+1)", "centre": "attractive", "energy_released_eV": {"HSE06": 0.45, "DD-r²SCAN": 0.5, "HISS": 0.63, "r²SCAN": 0.32}, "barrier_rests_on_an_extended_curve_in": "HSE06, DD-r²SCAN, HISS and r²SCAN", "barrier_on_the_curves_eV": {"HSE06": 0.0, "DD-r²SCAN": 0.01, "HISS": 0.02, "r²SCAN": 0.0}, "Marcus's_barrier_eV": {"HSE06": 0.0, "DD-r²SCAN": 0.0, "HISS": 0.01, "r²SCAN": 0.0}, "absorbed_light_that_frees_the_carrier_eV": {"HSE06": 0.92, "DD-r²SCAN": 0.98, "HISS": 1.18, "r²SCAN": 0.75}, "doubts_on_the_cross_section": "A value over 7.0e-13 cm² passes what s-wave scattering allows at 300 K, so it only shows that the capture is very fast.", "direct_multiphonon_cross_section_at_300_K_cm²": {"HSE06": 7.1e-13, "DD-r²SCAN": 6e-13, "HISS": 3.8e-13, "r²SCAN": 7.7e-13}, "its_range_among_the_hybrids_in_decades": 0.3, "in_HSE06": {"coupling_eV_per_u½Å": 0.056, "coupling_taken_at": "S_As–Sn_Ga(+1)", "Sommerfeld_factor_at_300_K": 5.9, "coefficient_at_300_K_cm³_per_s": 3.4e-05, "cross_section_cm²": {"150 K": 1.6e-12, "450 K": 4.2e-13}, "its_activation_energy_near_300_K_eV": -0.03}}, "hole_capture": {"reaction": "S_As–Sn_Ga(+1) + h⁺ → S_As–Sn_Ga(+2)", "centre": "repulsive", "energy_released_eV": {"HSE06": 0.9, "DD-r²SCAN": 0.85, "HISS": 1.08, "r²SCAN": 0.64}, "barrier_rests_on_an_extended_curve_in": "r²SCAN", "barrier_on_the_curves_eV": {"HSE06": 0.1, "DD-r²SCAN": 0.08, "HISS": 0.14, "r²SCAN": 0.02}, "Marcus's_barrier_eV": {"HSE06": 0.14, "DD-r²SCAN": 0.1, "HISS": 0.17, "r²SCAN": 0.04}, "emitted_light_eV": {"HSE06": 0.43, "DD-r²SCAN": 0.37, "HISS": 0.54, "r²SCAN": 0.21}, "its_width_at_0_K_eV": {"HSE06": 0.21, "DD-r²SCAN": 0.21, "HISS": 0.24}, "direct_multiphonon_cross_section_at_300_K_cm²": {"HSE06": 1.6e-17, "DD-r²SCAN": 3e-17, "HISS": 4.2e-18, "r²SCAN": 6.5e-17}, "its_range_among_the_hybrids_in_decades": 0.9, "in_HSE06": {"coupling_eV_per_u½Å": 0.014, "coupling_taken_at": "S_As–Sn_Ga(+1)", "Sommerfeld_factor_at_300_K": 0.13, "coefficient_at_300_K_cm³_per_s": 2.5e-10, "cross_section_cm²": {"150 K": 9.8e-19, "450 K": 5.1e-17}, "its_activation_energy_near_300_K_eV": 0.09}}, "agreement_between_methods": {"the_level_lies": {"in the gap's upper half": "HSE06, DD-r²SCAN, HISS and r²SCAN"}, "the_lower_barrier_on_the_curves_is": {"the electron's": "HSE06, DD-r²SCAN and HISS", "neither, within 0.05 eV or both too high": "r²SCAN"}, "the_electron's_capture_is": {"inverted": "HSE06, DD-r²SCAN and HISS", "not inverted": "r²SCAN"}, "the_hole's_capture_is": {"inverted": "HSE06, DD-r²SCAN, HISS and r²SCAN"}, "range_of_λ_among_the_hybrids_as_percent_of_its_mean": 18}, "atoms_in_HSE06": {"orbital_that_takes_the_carrier": "By Löwdin's projections at x = 0.5 and one k-point, which can make like atoms differ, it has 33% on Sn1 (mostly s), 14% on S1 (mostly p), 8% on As1 (mostly p), 8% on As2 (mostly p) and 7% on As3 (mostly p), and 10% on the half of the atoms that is furthest from the defect.", "bonds_and_near_distances_that_change_most_Å_from_+2_to_+1": ["Sn1–S1 2.571 → 2.836", "Ga3–S1 2.519 → 2.406", "Ga2–S1 2.518 → 2.406", "Ga1–S1 2.512 → 2.409", "Ga4–As1 2.493 → 2.450", "Ga5–As2 2.493 → 2.450"], "columns": "atom | place at x = 0, in Å from the defect's middle | move to x = 1, in Å | moments at x = 0 and 1, in μB | Bader charges likewise", "nearest_atoms": ["Sn1 | -0.74 0.74 0.74 | 0.06 -0.06 -0.04 | 0.00 0.29 | 0.98 0.80", "S1 | 0.74 -0.74 -0.74 | 0.20 -0.20 -0.22 | 0.00 0.18 | -0.97 -0.98", "Ga1 | 2.17 -2.17 0.76 | 0.02 -0.02 -0.07 | 0.00 0.01 | 0.89 0.91", "Ga2 | 2.17 0.76 -2.17 | 0.03 -0.07 -0.03 | 0.00 0.01 | 0.88 0.91", "Ga3 | -0.76 -2.17 -2.17 | 0.07 -0.03 -0.03 | 0.00 0.01 | 0.88 0.91", "As1 | 0.80 2.21 2.21 | -0.05 0.04 0.04 | 0.00 0.09 | -0.76 -0.79", "As2 | -2.21 -0.80 2.21 | -0.04 0.05 0.04 | 0.00 0.09 | -0.76 -0.79", "As3 | -2.21 2.21 -0.80 | -0.02 0.02 0.06 | 0.00 0.08 | -0.76 -0.80", "Ga4 | -0.75 3.59 3.59 | -0.01 0.03 0.03 | 0.00 0.02 | 0.81 0.81", "Ga5 | -3.59 0.75 3.59 | -0.02 0.01 0.03 | 0.00 0.02 | 0.81 0.81"]}, "curves_in_HSE06": {"columns": "x | Q in u½Å | the cell's energy in eV above its own minimum, of S_As–Sn_Ga(+2) | of S_As–Sn_Ga(+1). Brackets mark a point that the curve leaves out, as one charge's electrons are changing their state there or before it, and a dash one that wasn't obtained.", "points": ["-1.89 | -6.58 | 2.657 | –", "-1.47 | -5.11 | 1.443 | –", "-1.02 | -3.55 | 0.634 | (1.173)", "-0.53 | -1.86 | 0.160 | (0.673)", "0.00 | 0.00 | 0.000 | (0.338)", "0.25 | 0.87 | 0.031 | 0.202", "0.50 | 1.74 | 0.121 | 0.093", "0.75 | 2.61 | 0.264 | 0.023", "1.00 | 3.48 | 0.455 | 0.000", "1.61 | 5.61 | 1.087 | 0.138", "2.29 | 7.95 | (1.904) | 0.576", "3.06 | 10.64 | (2.618) | 1.337", "3.89 | 13.53 | – | 2.103"]}, "host_crystal": {"primitive_cell_Å": ["2.8340 -2.8341 0.0000", "-2.8340 0.0000 -2.8340", "2.8340 2.8341 0.0000"], "supercell_matrix": [[3, 6, 3], [3, 0, 3], [3, 0, -3]], "nearest_image_Å": 17, "means_over_directions_in_r²SCAN": {"optical_permittivity": 11.67, "static_permittivity": 13.6, "mean_longitudinal_optical_phonon_meV": 36}, "masses_of_one_band_and_valley_in_HSE06": {"electron": {"density_of_states": 0.061, "harmonic_mean": 0.061}, "hole": {"density_of_states": 0.58, "harmonic_mean": 0.13}}}, "notes_on_the_results": {"notes_with_values_in_HSE06_unless_they_name_another_method": ["S_As–Sn_Ga(+1) is never the lowest charge (a negative U), by at least 0.03 eV: +2 and 0 are equal at 0.87 eV from the valence band's edge.", "In the search for starts this pair at +2 and +1 lay above its separated parts at every Fermi level, so there it isn't bound, and would last only while they can't move.", "In this host bonds that should be equal can come out slightly unequal. "]}, "run_times": ["HSE06 relaxation and search for lower electronic states in our DFT code, 3 runs (216 atoms): 28 to 31 s each on one H100.", "HSE06 in our DFT code: both charges' relaxations, the points of both curves, and the searches for lower electronic states (216 atoms): 282 s on one H100.", "HSE06 relaxation of the perfect supercell, and band edges in the primitive cell, in our DFT code (216 atoms): 13 s on one H200.", "HSE06 electron–phonon couplings with the band edges in our DFT code (216 atoms): 182 s on one H100.", "DD-r²SCAN in our DFT code: both charges' relaxations, the points of both curves, and the searches for lower electronic states (216 atoms): 310 s on one H100.", "DD-r²SCAN relaxation of the perfect supercell, and band edges in the primitive cell, in our DFT code (216 atoms): 17 s on one H100.", "HISS in our DFT code: both charges' relaxations, the points of both curves, and the searches for lower electronic states (216 atoms): 309 s on one H100.", "HISS relaxation of the perfect supercell, and band edges in the primitive cell, in our DFT code (216 atoms): 24 s on one H100.", "r²SCAN in our DFT code: both charges' relaxations, the points of both curves, and the searches for lower electronic states (216 atoms): 2,036 s on 32 vCPUs (AMD EPYC 9755).", "r²SCAN relaxation of the perfect supercell, and band edges in the primitive cell, in our DFT code (216 atoms): 34 s on 32 vCPUs (AMD EPYC)."]}